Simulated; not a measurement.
{"formula": "Mn5Rh3", "space_group": "Cmmm", "property": "orbital make-up of the electronic states", "method": {"name": "r²SCAN, with Löwdin's projections of the states", "program": "our DFT code", "known_error": "In our tests on 61 crystals, our DFT code and VASP agreed within 0.05 eV on a centre and 1 point on a share nine times in ten, but another choice of orbitals often changes a share by 10 to 60% of itself, and typically moves a centre by 0.1 eV, or by 0.3 for an early metal's d and 0.7 for a metal's p."}, "notes": ["Our DFT code projects the states on free atoms' orbitals, made orthogonal by Löwdin's method, and our own script averages over energy, so counts and shares are approximate.", "A shell's centre is the mean energy of the middle 80% of its filled states, over all its element's atoms, and its marks are the means around their 10% and 90% points. Its count includes its share of the bonds, so a formally empty shell has one too.", "Energies are from the Fermi level, and states are counted down to −12 eV. A shell may have gaps between its marks, so its centre is a mean and needn't be a level. Weight in a distant band can pull a mark far out, and the centre too.", "Densities of states are of both spins, and are converged to about 5%, except beside narrow peaks and in dips. Those at the Fermi level are averaged over about 0.1 eV, so beside a steep edge they take in its tail.", "The rest of the states lies in shells that aren't named, such as most elements' outer s, or in no orbital, as between the atoms. Most metals' empty p shells aren't projected on, so their neighbours' counts and shares take in part of that weight.", "The remaining notes are on the crystal's structure and ground state.", "r²SCAN can give a metal moments that are too large, or that the real one lacks, and can choose the wrong order.", "r²SCAN's large moments on Mn made several metals' volumes over 5% too large in our tests."], "caution": "The crystal's structure or ground state is in some doubt; see the notes after the results.", "values": {"filled_shells": {"Mn 3d": {"electrons_per_atom": 5.5, "centre_eV": -3.23, "lower_mark_eV": -4.7, "upper_mark_eV": -1.3}, "Rh 4d": {"electrons_per_atom": 8.5, "centre_eV": -2.6, "lower_mark_eV": -4.7, "upper_mark_eV": -0.8}}, "states_at_the_fermi_level_per_eV_per_atom": 0.39, "mean_states_per_eV_per_atom_in_ranges_from_the_fermi_level": {"−1.5 to 0 eV": 0.91, "−0.3 to 0 eV": 0.56, "0 to 0.3 eV": 0.36, "0 to 1.5 eV": 0.65}, "shares_at_the_fermi_level_percent": {"Rh 4d": 47, "Mn 3d": 34, "the rest": 20}, "states_at_the_fermi_level_per_eV_per_atom_of_its_element": {"Mn 3d": 0.21, "Rh 4d": 0.48}}, "structure": {"cell": {"a": 7.439, "b": 7.572, "c": 3.98}, "sites": [["Mn", "2a", 0, 0, 0], ["Mn", "4e", 0.25, 0.25, 0], ["Mn", "4h", 0.2737, 0, 0.5], ["Rh", "2b", 0.5, 0, 0], ["Rh", "4j", 0, 0.2268, 0.5]], "relaxed_in": "r²SCAN", "starting_structure": "a calculated one from the Alexandria database"}, "ground_state": {"method": "r²SCAN", "program": "our DFT code", "energy_above_hull_meV_per_atom": 0, "magnetic_order": "ferrimagnetic"}, "notes_on_the_results": {"notes": ["Within 1.5 eV of the Fermi level the density of states, per eV and atom and averaged over about 0.1 eV, is highest (1.43) at the lower end of that range. Within 1.5 eV of the Fermi level it is lowest (0.36) at +0.10 eV.", "The remaining notes are on the crystal's structure and ground state.", "The crystal's relaxation moved far from the starting structure."]}, "run_times": {"this_property": ["Our DFT code, r²SCAN single point with density of states (8 atoms, 441 k-points, 2,873-point k-mesh for the density of states, spin-polarised): 70 s on 16 vCPUs (Intel Xeon)."]}}